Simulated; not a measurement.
{"formula": "Cd4SeS3", "space_group": "R3m", "property": "Raman spectrum", "method": {"name": "harmonic modes at Γ, from force constants by displacements in r²SCAN+rVV10, and Born charges and Raman tensors by perturbation theory in r²SCAN, with Placzek's formula for a powder's areas at 532 nm and 300 K, off resonance", "program": "The DFT code, with our own scripts for the modes, their symmetries and their areas", "known_error": "In our tests on 40 insulators, half of 110 measured Raman lines were met within 1.4%, and nine in ten within 7%; the line of largest area was the one that is measured strongest in 8 of 10 crystals (whose spectra we took from memory), and no efficiency was set against a measured one."}, "notes": ["Strongest means of largest area. Widths aren't calculated, and a narrow line may stand taller.", "Only a few kinds of bond are examined in naming a mode's motion, so it may also stretch others.", "Polar modes are given at their transverse frequencies, with only the Raman area that is scattered within about 15 cm⁻¹ of those. Their longitudinal and oblique waves scatter at other frequencies, and are left out of the lines, the total and the shares.", "The remaining notes are on the crystal's structure and ground state.", "The gap in r²SCAN+rVV10 is typically 20 to 30% too narrow, by our tests."], "caution": "Some of these results are doubtful; see the notes after them.", "values": {"lines_allowed_by_symmetry": 14, "strongest_line_cm-1": 232, "strongest_line_percent_of_area": 36, "strongest_line_efficiency_1e-9_per_cm_per_sr": 98, "total_efficiency_1e-9_per_cm_per_sr": 270, "lines": [{"frequency_cm-1": 28, "symmetry": "E", "area_percent_of_strongest": null, "kinetic_energy_and_motion": "Cd 71%, Se 21%"}, {"frequency_cm-1": 32, "symmetry": "E", "area_percent_of_strongest": null, "kinetic_energy_and_motion": "Cd 80%, S 17%"}, {"frequency_cm-1": 38, "symmetry": "E", "area_percent_of_strongest": null, "kinetic_energy_and_motion": "Cd 82%, S 16%"}, {"frequency_cm-1": 93, "symmetry": "A1", "area_percent_of_strongest": 5, "kinetic_energy_and_motion": "Cd 77%, Se 16%"}, {"frequency_cm-1": 98, "symmetry": "A1", "area_percent_of_strongest": 48, "kinetic_energy_and_motion": "Cd 87%"}, {"frequency_cm-1": 134, "symmetry": "A1", "area_percent_of_strongest": 29, "kinetic_energy_and_motion": "Cd 96%"}, {"frequency_cm-1": 180, "symmetry": "E", "area_percent_of_strongest": 18, "kinetic_energy_and_motion": "Se 61%, Cd 38%; stretches Cd–Se"}, {"frequency_cm-1": 190, "symmetry": "A1", "area_percent_of_strongest": 19, "kinetic_energy_and_motion": "Se 62%, Cd 32%; stretches Cd–Se"}, {"frequency_cm-1": 232, "symmetry": "E", "area_percent_of_strongest": 100, "kinetic_energy_and_motion": "S 79%, Cd 21%; stretches Cd–S"}, {"frequency_cm-1": 240, "symmetry": "E", "area_percent_of_strongest": "<1", "kinetic_energy_and_motion": "S 81%, Cd 19%; stretches Cd–S"}, {"frequency_cm-1": 247, "symmetry": "E", "area_percent_of_strongest": 8, "kinetic_energy_and_motion": "S 83%, Cd 17%; stretches Cd–S"}, {"frequency_cm-1": 253, "symmetry": "A1", "area_percent_of_strongest": 26, "kinetic_energy_and_motion": "S 76%, Cd 16%; stretches Cd–S"}, {"frequency_cm-1": 296, "symmetry": "A1", "area_percent_of_strongest": 21, "kinetic_energy_and_motion": "S 87%; stretches Cd–S"}, {"frequency_cm-1": 298, "symmetry": "A1", "area_percent_of_strongest": 3, "kinetic_energy_and_motion": "S 93%; stretches Cd–S"}], "optical_modes_by_where_symmetry_allows_them": {"Raman and infrared": "7A1 + 7E"}, "mean_electronic_permittivity": 5.76}, "structure": {"cell": {"a": 4.179, "c": 40.993}, "sites": [["Cd", "3a", 0, 0, 0], ["Cd", "3a", 0, 0, 0.2447], ["Cd", "3a", 0, 0, 0.4964], ["Cd", "3a", 0, 0, 0.7481], ["Se", "3a", 0, 0, 0.3091], ["S", "3a", 0, 0, 0.0617], ["S", "3a", 0, 0, 0.5582], ["S", "3a", 0, 0, 0.8099]], "relaxed_in": "r²SCAN+rVV10", "starting_structure": "a calculated one from the Alexandria database"}, "ground_state": {"method": "r²SCAN+rVV10", "program": "dft", "energy_above_hull_meV_per_atom": 7, "magnetic_order": "none"}, "notes_on_the_results": {"notes": ["Its lines under 50 cm⁻¹ aren't counted among the strongest, in the shares or in the efficiencies. They lie close to the laser's own line, and their areas go nearly as the inverse square of an unsure frequency. As calculated, and in percent of the strongest line above 50 cm⁻¹, those areas are 8 at 28, 2 at 32 and 2 at 38 cm⁻¹.", "For the three strongest lines above 50 cm⁻¹, the sites with at least 15% of the kinetic energy are: S3 (39%), S1 (21%) and S2 (19%) in the E line at 232 cm⁻¹; Cd3 (30%), Cd1 (26%) and Cd4 (16%) in the A1 line at 98 cm⁻¹; Cd1 (27%), Cd4 (25%), Cd2 (23%) and Cd3 (22%) in the A1 line at 134 cm⁻¹. An element's sites are numbered in the structure's order.", "With a least direct gap of only 1.16 eV in r²SCAN+rVV10, the Raman strengths are rough, and in our test a gap of 1.2 eV gave ZnO the wrong strongest line. They grow fast as a gap narrows, so any error in the gap shows in them, and a laser of 2.33 eV that is near the real gap, or above it, gives other strengths, by resonance.", "A separate calculation of its harmonic spectrum, by frozen waves, found no imaginary mode at its own wavevectors.", "The remaining notes are on the crystal's structure and ground state.", "Another structure of this formula, one from Alexandria in space group Pmn2_1, lies 5 meV per atom below the crystal."]}, "run_times": {"this_property": ["r²SCAN+rVV10 finite-difference Γ-point phonons with their ground state (8 atoms, 128 k-points): 47 s on 16 vCPUs (AMD EPYC).", "r²SCAN DFPT permittivity and Born charges with their ground state (8 atoms, 128 k-points, 432-point k-mesh for the density and further k-points of its own for the field's response): 58 s on 16 vCPUs (AMD EPYC).", "r²SCAN DFPT Raman tensors and χ⁽²⁾ with their ground state (8 atoms, 64 k-points, 432-point k-mesh for the density and further k-points of its own for the field's response): 6.0 min on 16 vCPUs (AMD EPYC).", "Together these used 2.1 vCPU-hours."]}}